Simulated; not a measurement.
{"formula": "Cs2CoVS4", "space_group": "Fddd", "property": "a calculation that gave no result", "of": {"calculation": "a fit to the energies of spin orders", "settings": {"transition": "Néel"}}, "method": {"name": "a fit to the energies of spin orders, for the crystal as relaxed in r²SCAN+rVV10", "program": "The DFT code for the ground state"}, "notes": ["The remaining notes are on the crystal's structure and ground state.", "r²SCAN's large moments can open a gap in a chalcogenide or pnictide of Fe, Co or Ni that is really a metal, as FeSe is, though a real gap may also be over twice as wide.", "r²SCAN+rVV10 can choose the wrong magnetic order, or give one to a crystal that really has none."], "caution": "The crystal's structure or ground state is in some doubt; see the notes after the results.", "structure": {"origin_choice": 2, "cell": {"a": 5.448, "b": 13.757, "c": 24.36}, "sites": [["Cs", "16g", 0.125, 0.125, 0.4485], ["Co", "8a", 0.125, 0.125, 0.125], ["V", "8b", 0.125, 0.125, 0.625], ["S", "32h", 0.1183, 0.2855, 0.9253]], "relaxed_in": "r²SCAN+rVV10", "starting_structure": "a calculated one from the Alexandria database"}, "ground_state": {"method": "r²SCAN+rVV10", "program": "dft", "energy_above_hull_meV_per_atom": 0, "magnetic_order": "antiferromagnetic", "kind_of_order_is_decided_in_this_method": false}, "notes_on_the_results": {"notes": ["The calculation in r²SCAN+rVV10 gave no ordering temperature. The couplings were to be fitted to the energies of collinear orders. 13 runs were made, in cells of up to 32 atoms, of which 10 are left out, for moments that changed their sizes or directions. The k-meshes have 24 to 48 points. That leaves too few to fix the couplings, so there are no values. Spins that turn over or change size with their order don't follow a Heisenberg model.", "The remaining notes are on the crystal's structure and ground state.", "The magnetic order is undecided, since the lowest states are too close to rank with confidence.", "The gap depends on the order: in r²SCAN+rVV10 and on the same k-points, another state, with a net moment of 2.0 μB per formula unit, has a gap that is 0.09 eV narrower."]}, "run_times": {"this_calculation": ["r²SCAN+rVV10 single point, 13 runs (spin-polarised): from 12 s (16 atoms, 48 k-points) to 3.9 min (32 atoms, 24 k-points) on 16 vCPUs (Intel Xeon), summing to 14 min."]}}